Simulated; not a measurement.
{"formula": "MnVP2O7", "space_group": "C2", "property": "band gap", "method": {"name": "HSE06, without phonons or spin–orbit coupling", "program": "dft", "known_error": "In our tests on 44 magnetic insulators of 3d metals, HSE06 missed the measured gap, mostly an edge of absorption, by 0.7 eV on average, and was usually too wide."}, "notes": ["The least direct gap is taken within one spin.", "HSE06's band edges were sought on its k-mesh, at points where the ground state's bands lie at or near their edges, and where its own levels pointed to a narrower gap. So a place that symmetry doesn't fix is usually taken from those bands, and is only rough.", "Excitations within a partly filled d shell can absorb light far below this gap.", "Coordinates of k are in the reciprocal axes of the conventional cell.", "The remaining notes are on the crystal's structure and ground state.", "r²SCAN+U can choose the wrong magnetic order, or give one to a crystal that really has none."], "caution": "The crystal's structure or ground state is in some doubt; see the notes after the results.", "structure": {"cell": {"a": 6.604, "b": 8.52, "c": 4.541, "beta": 102.13}, "sites": [["Mn", "2a", 0, 0, 0], ["V", "2a", 0, 0.6241, 0], ["P", "4c", 0.2158, 0.3021, 0.4094], ["O", "2b", 0, 0.2725, 0.5], ["O", "4c", 0.1293, 0.8094, 0.2908], ["O", "4c", 0.2122, 0.4533, 0.2332], ["O", "4c", 0.2392, 0.1567, 0.2213]], "relaxed_in": "r²SCAN+U (U = 1.7 eV on Mn and 1 eV on V)", "starting_structure": "a calculated one from the Open Quantum Materials Database"}, "values": {"band_gap_eV": 3.55, "gap_type": "between opposite spins", "valence_top_at": "near k = (0.18, 0, −0.12)", "conduction_bottom_at": "Γ", "least_direct_gap_eV": 3.61, "least_direct_gap_at": "Γ", "sizes_of_the_largest_moments_within_atomic_spheres_μB": {"Mn": 4.28, "V": 2.28}}, "ground_state": {"method": "r²SCAN+U", "program": "dft", "energy_above_hull_meV_per_atom": 8, "band_gap_eV": 2.55, "magnetic_order": "ferrimagnetic", "kind_of_order_is_decided_in_this_method": false}, "notes_on_the_results": {"notes": ["The valence top is in the minority spin, and the conduction bottom in the other.", "At their nearest, the two edges' k-points lie 0.21 Å⁻¹ apart.", "The remaining notes are on the crystal's structure and ground state.", "The magnetic order is undecided, since the lowest states are too close to rank with confidence.", "The gap depends on the order: in r²SCAN+U and on the same k-points, another state, with opposed spins and no net moment, has a gap that is 0.16 eV wider."]}, "run_times": {"this_property": ["HSE06 single point with band energies (11 atoms, 75 k-points, bands at 6 k-points, spin-polarised): 42 s on 16 vCPUs (AMD EPYC)."]}}